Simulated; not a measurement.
{"formula": "La3SnO", "space_group": "C2/m", "property": "Bader charges", "method": {"name": "r²SCAN+rVV10, with Bader's analysis of the density", "program": "our DFT code", "known_error": "In our tests on over 100 crystals, our DFT code's and VASP's mean charges of an element differed by 0.01 e in the median, and by about 0.3 e at most, in perchlorates, where our DFT code's match a calculation with all the electrons."}, "notes": ["Sites are numbered by element in the order of the structure's list, and are given only where an element's atoms differ by 0.05 e or more.", "A Bader charge is not an oxidation state: in a salt it's usually smaller, and in an alloy it also counts how the atoms share the space.", "Our own script averages the atoms' charges, and gives any maximum of the density on a bond between two like atoms of a non-metal or metalloid to those atoms.", "Electrons between the atoms, as in an electride, count as an atom's unless the density has a maximum there.", "The values leave out spin–orbit coupling."], "values": {"mean_charges_e": {"La": 1.1, "Sn": -1.88, "O": -1.43}, "charges_of_unlike_sites_e": {"La1": 1.55, "La2": 0.72, "La3": 0.8, "La4": 1.38}, "mean_basin_volumes_Å3": {"La": 27.0, "Sn": 44.1, "O": 13.2}}, "structure": {"cell": {"a": 12.782, "b": 5.12, "c": 9.049, "beta": 110.89}, "sites": [["La", "2a", 0, 0, 0], ["La", "2c", 0, 0, 0.5], ["La", "4i", 0.2833, 0, 0.3856], ["La", "4i", 0.2798, 0, 0.893], ["Sn", "4i", 0.4923, 0, 0.7453], ["O", "4i", 0.2, 0, 0.0962]], "relaxed_in": "r²SCAN+rVV10", "starting_structure": "a calculated one from the Alexandria database"}, "ground_state": {"method": "r²SCAN+rVV10", "program": "our DFT code", "energy_above_hull_meV_per_atom": 67, "magnetic_order": "none"}, "notes_on_the_results": {"notes": ["The remaining notes are on the crystal's structure and ground state.", "The crystal lies 67 meV per atom above another structure of this formula, one from Alexandria in space group Pm-3m."]}, "run_times": {"this_property": ["Our DFT code, r²SCAN+rVV10 single point with Bader charges (10 atoms, 392 k-points): 21 s on 16 vCPUs (AMD EPYC)."]}}